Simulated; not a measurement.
{"material": "amorphous Ga₀.₈B₀.₂O₀.₉₁N₀.₃₉ on GaN", "family": "amorphous insulators on GaN and silicon carbide", "design": {"channel": "GaN", "host": "Ga", "guest": "B", "share": 0.2, "nitrogen": 0.3}, "what": "one periodic stack of amorphous Ga₀.₈B₀.₂O₀.₉₁N₀.₃₉ and GaN(0001), with two interfaces", "formula": "Ga168B12H18N146O60", "method": "Quenched from the melt with the learned potential PET-MAD, and partly relaxed in r²SCAN with the channel's inner planes held. The barriers use this stack's line-up, HSE06 edges for the channel, and dielectric-dependent PBE0 edges for the vibrating glass. The channel is two mirrored halves, whose backs are capped with hydrogen and face each other across a gap.", "check_against_measurements": {"summary": "Barriers for holes were compared with 18 photoemission values from three groups, mostly of simple oxides on GaN. A change of insulator within one group's values was 0.63 eV off, against 1.03 eV for predicting no change, but among the metal oxides alone it was hardly better than predicting no change. Barriers for electrons failed the same check (1.6 eV off, no better than no change), and oxynitrides, the interface's own dipole and the other properties are unchecked.", "properties": {"barrier for holes": {"bar": "missed, with an error in a change of 0.63 eV, where 0.5 was allowed and predicting no change gives 1.03", "least_change_taken_as_resolved": "0.65 eV"}}, "failed": {"barrier for electrons": "an error in a change of 1.63 eV, against a bar of 0.50 and 1.60 for predicting no change"}}, "known_limit": "Against 12 measured cases on GaN and SiC, ten of this method's conduction edges were within about 0.8 eV, as often high as low. MgO's was about 3 eV too low, and that of an oxide of Al and Ti 1.5 eV too high. So a change in the barrier for electrons between insulators was no better than predicting none.", "caveats": ["By our own rule, a cell is partly crystallised if its cations' strongest Bragg peak is over half a perfect crystal's. Glassy ones have 0.15 to 0.4 of it, and some lie between.", "The hybrid's gaps of these glasses can miss those of real films by about 2 eV either way. Silica's is 9.9 eV against a measured 8.9 (Afanas'ev and Stesmans, 2000), and MgO's barriers on GaN are 2.3 eV for holes and 0.1 for electrons, against a measured 1.2 and 2.8 (Supardan and colleagues, 2019)."], "against_photoemission": "This very pair wasn't compared. In the check's Ga₂O₃ on GaN, the insulator's conduction edge over the channel's valence edge is 0.38 eV below one group's measured value, and the barrier for holes is within 0.1 eV of one group's measured value. Nitrogen moves the valence edge, and this design may miss by another amount.", "quench_ps": 13.8, "partly_crystallised": false, "strongest_bragg_peak_of_the_cations": 0.216, "barriers_ev": {"electrons": 1.272, "holes": -0.461}, "r2scan_gap_at_one_k_point_ev": 0.544, "largest_force_left_ev_angstrom": 0.102, "structure_from_learned_potential": {"lattice_angstrom": [[9.567, 5.524, 0.0], [-9.567, 5.524, 0.0], [0.0, 0.0, 48.601]], "sites_fractional": [["Ga", 0.0024, 0.5049, 0.579], ["Ga", 0.1671, 0.839, 0.5791], ["Ga", 0.9984, 0.001, 0.5744], ["Ga", 0.1691, 0.3359, 0.5742], ["Ga", 0.3382, 0.6659, 0.5773], ["Ga", 0.3329, 0.1678, 0.5777], ["Ga", 0.5048, 0.4992, 0.5765], ["Ga", 0.6632, 0.8339, 0.5766], ["Ga", 0.4881, 0.9904, 0.5767], ["Ga", 0.6676, 0.3314, 0.5765], ["Ga", 0.8341, 0.6693, 0.5781], ["Ga", 0.8346, 0.1692, 0.5781], ["N", 0.1701, 0.6701, 0.5661], ["N", 0.3297, 0.0011, 0.5635], ["N", 0.1659, 0.1671, 0.5632], ["N", 0.338, 0.4997, 0.5634], ["N", 0.4991, 0.8317, 0.563], ["N", 0.5017, 0.3321, 0.564], ["N", 0.6677, 0.668, 0.5642], ["N", 0.8309, 0.0026, 0.5638], ["N", 0.6626, 0.1602, 0.5658], ["N", 0.8351, 0.5022, 0.5645], ["N", 0.0002, 0.8337, 0.5642], ["N", 0.9999, 0.3375, 0.5644], ["Ga", 0.1671, 0.6673, 0.5248], ["Ga", 0.3324, 0.9999, 0.5238], ["Ga", 0.1672, 0.1666, 0.5232], ["Ga", 0.3346, 0.5006, 0.5233], ["Ga", 0.4999, 0.833, 0.5234], ["Ga", 0.5, 0.3329, 0.5238], ["Ga", 0.6671, 0.6669, 0.5239], ["Ga", 0.8325, 0.0005, 0.5236], ["Ga", 0.666, 0.1653, 0.5244], ["Ga", 0.834, 0.5008, 0.5242], ["Ga", 0.0003, 0.8326, 0.5239], ["Ga", 0.9995, 0.3343, 0.5239], ["N", 0.0, 0.5, 0.5107], ["N", 0.1667, 0.8333, 0.5107], ["N", 0.0, 0.0, 0.5107], ["N", 0.1667, 0.3333, 0.5107], ["N", 0.3333, 0.6667, 0.5107], ["N", 0.3333, 0.1667, 0.5107], ["N", 0.5, 0.5, 0.5107], ["N", 0.6667, 0.8333, 0.5107], ["N", 0.5, 0.0, 0.5107], ["N", 0.6667, 0.3333, 0.5107], ["N", 0.8333, 0.6667, 0.5107], ["N", 0.8333, 0.1667, 0.5107], ["Ga", 0.0, 0.5, 0.4704], ["Ga", 0.1667, 0.8333, 0.4704], ["Ga", 0.0, 0.0, 0.4704], ["Ga", 0.1667, 0.3333, 0.4704], ["Ga", 0.3333, 0.6667, 0.4704], ["Ga", 0.3333, 0.1667, 0.4704], ["Ga", 0.5, 0.5, 0.4704], ["Ga", 0.6667, 0.8333, 0.4704], ["Ga", 0.5, 0.0, 0.4704], ["Ga", 0.6667, 0.3333, 0.4704], ["Ga", 0.8333, 0.6667, 0.4704], ["Ga", 0.8333, 0.1667, 0.4704], ["N", 0.1667, 0.6667, 0.4573], ["N", 0.3333, 1.0, 0.4573], ["N", 0.1667, 0.1667, 0.4573], ["N", 0.3333, 0.5, 0.4573], ["N", 0.5, 0.8333, 0.4573], ["N", 0.5, 0.3333, 0.4573], ["N", 0.6667, 0.6667, 0.4573], ["N", 0.8333, 1.0, 0.4573], ["N", 0.6667, 0.1667, 0.4573], ["N", 0.8333, 0.5, 0.4573], ["N", 0.0, 0.8333, 0.4573], ["N", 1.0, 0.3333, 0.4573], ["Ga", 0.1667, 0.6667, 0.417], ["Ga", 0.3333, 1.0, 0.417], ["Ga", 0.1667, 0.1667, 0.417], ["Ga", 0.3333, 0.5, 0.417], ["Ga", 0.5, 0.8333, 0.417], ["Ga", 0.5, 0.3333, 0.417], ["Ga", 0.6667, 0.6667, 0.417], ["Ga", 0.8333, 1.0, 0.417], ["Ga", 0.6667, 0.1667, 0.417], ["Ga", 0.8333, 0.5, 0.417], ["Ga", 0.0, 0.8333, 0.417], ["Ga", 1.0, 0.3333, 0.417], ["N", 0.0, 0.5, 0.4038], ["N", 0.1667, 0.8333, 0.4038], ["N", 0.0, 0.0, 0.4038], ["N", 0.1667, 0.3333, 0.4038], ["N", 0.3333, 0.6667, 0.4038], ["N", 0.3333, 0.1667, 0.4038], ["N", 0.5, 0.5, 0.4038], ["N", 0.6667, 0.8333, 0.4038], ["N", 0.5, 0.0, 0.4038], ["N", 0.6667, 0.3333, 0.4038], ["N", 0.8333, 0.6667, 0.4038], ["N", 0.8333, 0.1667, 0.4038], ["Ga", 0.0, 0.5, 0.3635], ["Ga", 0.1667, 0.8333, 0.3635], ["Ga", 0.0, 0.0, 0.3635], ["Ga", 0.1667, 0.3333, 0.3635], ["Ga", 0.3333, 0.6667, 0.3635], ["Ga", 0.3333, 0.1667, 0.3635], ["Ga", 0.5, 0.5, 0.3635], ["Ga", 0.6667, 0.8333, 0.3635], ["Ga", 0.5, 0.0, 0.3635], ["Ga", 0.6667, 0.3333, 0.3635], ["Ga", 0.8333, 0.6667, 0.3635], ["Ga", 0.8333, 0.1667, 0.3635], ["N", 0.1667, 0.6667, 0.3504], ["N", 0.3333, 1.0, 0.3504], ["N", 0.1667, 0.1667, 0.3504], ["N", 0.3333, 0.5, 0.3504], ["N", 0.5, 0.8333, 0.3504], ["N", 0.5, 0.3333, 0.3504], ["N", 0.6667, 0.6667, 0.3504], ["N", 0.8333, 1.0, 0.3504], ["N", 0.6667, 0.1667, 0.3504], ["N", 0.8333, 0.5, 0.3504], ["N", 0.0, 0.8333, 0.3504], ["N", 1.0, 0.3333, 0.3504], ["H", 0.3333, 1.0, 0.3294], ["H", 0.1667, 0.1667, 0.3294], ["H", 0.3333, 0.5, 0.3294], ["H", 0.5, 0.8333, 0.3294], ["H", 0.6667, 0.6667, 0.3294], ["H", 0.6667, 0.1667, 0.3294], ["H", 0.8333, 0.5, 0.3294], ["H", 0.0, 0.8333, 0.3294], ["H", 1.0, 0.3333, 0.3294], ["Ga", 0.0083, 0.5058, 0.9999], ["Ga", 0.171, 0.8334, 0.0006], ["Ga", 0.0049, 0.0037, 0.9993], ["Ga", 0.1692, 0.3361, 0.9989], ["Ga", 0.3334, 0.668, 0.0017], ["Ga", 0.3327, 0.1665, 0.0023], ["Ga", 0.5028, 0.5014, 0.0025], ["Ga", 0.667, 0.8323, 0.9985], ["Ga", 0.5016, 0.0005, 0.0021], ["Ga", 0.666, 0.3263, 0.0023], ["Ga", 0.8373, 0.6665, 0.0], ["Ga", 0.8396, 0.1678, 0.9994], ["N", 0.1691, 0.6685, 0.0146], ["N", 0.3358, 0.0013, 0.0142], ["N", 0.1655, 0.169, 0.0136], ["N", 0.3334, 0.5003, 0.0139], ["N", 0.5032, 0.8341, 0.013], ["N", 0.5028, 0.3327, 0.0136], ["N", 0.6718, 0.6685, 0.0133], ["N", 0.8352, 0.9992, 0.0117], ["N", 0.6719, 0.1629, 0.0141], ["N", 0.8342, 0.4979, 0.0122], ["N", 0.0027, 0.8359, 0.0129], ["N", 0.0028, 0.3355, 0.0128], ["Ga", 0.1668, 0.6669, 0.0542], ["Ga", 0.3332, 0.9997, 0.0541], ["Ga", 0.1656, 0.167, 0.0537], ["Ga", 0.3324, 0.4994, 0.0538], ["Ga", 0.5009, 0.8332, 0.0536], ["Ga", 0.5003, 0.3332, 0.0541], ["Ga", 0.668, 0.6676, 0.0535], ["Ga", 0.8336, 0.9998, 0.0528], ["Ga", 0.6679, 0.1658, 0.0541], ["Ga", 0.8341, 0.5004, 0.0533], ["Ga", 0.0005, 0.8342, 0.0533], ["Ga", 0.0007, 0.3337, 0.0531], ["N", 0.0, 0.5, 0.0666], ["N", 0.1667, 0.8333, 0.0666], ["N", 0.0, 0.0, 0.0666], ["N", 0.1667, 0.3333, 0.0666], ["N", 0.3333, 0.6667, 0.0666], ["N", 0.3333, 0.1667, 0.0666], ["N", 0.5, 0.5, 0.0666], ["N", 0.6667, 0.8333, 0.0666], ["N", 0.5, 0.0, 0.0666], ["N", 0.6667, 0.3333, 0.0666], ["N", 0.8333, 0.6667, 0.0666], ["N", 0.8333, 0.1667, 0.0666], ["Ga", 0.0, 0.5, 0.1069], ["Ga", 0.1667, 0.8333, 0.1069], ["Ga", 0.0, 0.0, 0.1069], ["Ga", 0.1667, 0.3333, 0.1069], ["Ga", 0.3333, 0.6667, 0.1069], ["Ga", 0.3333, 0.1667, 0.1069], ["Ga", 0.5, 0.5, 0.1069], ["Ga", 0.6667, 0.8333, 0.1069], ["Ga", 0.5, 0.0, 0.1069], ["Ga", 0.6667, 0.3333, 0.1069], ["Ga", 0.8333, 0.6667, 0.1069], ["Ga", 0.8333, 0.1667, 0.1069], ["N", 0.1667, 0.6667, 0.12], ["N", 0.3333, 1.0, 0.12], ["N", 0.1667, 0.1667, 0.12], ["N", 0.3333, 0.5, 0.12], ["N", 0.5, 0.8333, 0.12], ["N", 0.5, 0.3333, 0.12], ["N", 0.6667, 0.6667, 0.12], ["N", 0.8333, 1.0, 0.12], ["N", 0.6667, 0.1667, 0.12], ["N", 0.8333, 0.5, 0.12], ["N", 0.0, 0.8333, 0.12], ["N", 1.0, 0.3333, 0.12], ["Ga", 0.1667, 0.6667, 0.1603], ["Ga", 0.3333, 1.0, 0.1603], ["Ga", 0.1667, 0.1667, 0.1603], ["Ga", 0.3333, 0.5, 0.1603], ["Ga", 0.5, 0.8333, 0.1603], ["Ga", 0.5, 0.3333, 0.1603], ["Ga", 0.6667, 0.6667, 0.1603], ["Ga", 0.8333, 1.0, 0.1603], ["Ga", 0.6667, 0.1667, 0.1603], ["Ga", 0.8333, 0.5, 0.1603], ["Ga", 0.0, 0.8333, 0.1603], ["Ga", 1.0, 0.3333, 0.1603], ["N", 0.0, 0.5, 0.1735], ["N", 0.1667, 0.8333, 0.1735], ["N", 0.0, 0.0, 0.1735], ["N", 0.1667, 0.3333, 0.1735], ["N", 0.3333, 0.6667, 0.1735], ["N", 0.3333, 0.1667, 0.1735], ["N", 0.5, 0.5, 0.1735], ["N", 0.6667, 0.8333, 0.1735], ["N", 0.5, 0.0, 0.1735], ["N", 0.6667, 0.3333, 0.1735], ["N", 0.8333, 0.6667, 0.1735], ["N", 0.8333, 0.1667, 0.1735], ["Ga", 0.0, 0.5, 0.2138], ["Ga", 0.1667, 0.8333, 0.2138], ["Ga", 0.0, 0.0, 0.2138], ["Ga", 0.1667, 0.3333, 0.2138], ["Ga", 0.3333, 0.6667, 0.2138], ["Ga", 0.3333, 0.1667, 0.2138], ["Ga", 0.5, 0.5, 0.2138], ["Ga", 0.6667, 0.8333, 0.2138], ["Ga", 0.5, 0.0, 0.2138], ["Ga", 0.6667, 0.3333, 0.2138], ["Ga", 0.8333, 0.6667, 0.2138], ["Ga", 0.8333, 0.1667, 0.2138], ["N", 0.1667, 0.6667, 0.2269], ["N", 0.3333, 1.0, 0.2269], ["N", 0.1667, 0.1667, 0.2269], ["N", 0.3333, 0.5, 0.2269], ["N", 0.5, 0.8333, 0.2269], ["N", 0.5, 0.3333, 0.2269], ["N", 0.6667, 0.6667, 0.2269], ["N", 0.8333, 1.0, 0.2269], ["N", 0.6667, 0.1667, 0.2269], ["N", 0.8333, 0.5, 0.2269], ["N", 0.0, 0.8333, 0.2269], ["N", 1.0, 0.3333, 0.2269], ["H", 0.3333, 1.0, 0.2479], ["H", 0.1667, 0.1667, 0.2479], ["H", 0.3333, 0.5, 0.2479], ["H", 0.5, 0.8333, 0.2479], ["H", 0.6667, 0.6667, 0.2479], ["H", 0.6667, 0.1667, 0.2479], ["H", 0.8333, 0.5, 0.2479], ["H", 0.0, 0.8333, 0.2479], ["H", 1.0, 0.3333, 0.2479], ["O", 0.2503, 0.913, 0.8559], ["O", 0.2399, 0.0408, 0.8029], ["N", 0.1669, 0.8454, 0.6198], ["Ga", 0.2558, 0.8471, 0.6822], ["Ga", 0.0266, 0.183, 0.6276], ["O", 0.6599, 0.4119, 0.8954], ["Ga", 0.7319, 0.9912, 0.7457], ["N", 0.319, 0.7906, 0.6528], ["O", 0.7859, 0.2748, 0.6709], ["Ga", 0.1032, 0.2725, 0.7381], ["O", 0.1806, 0.3398, 0.6129], ["O", 0.9937, 0.5143, 0.6182], ["O", 0.8234, 0.5148, 0.6552], ["N", 0.1486, 0.4652, 0.8008], ["O", 0.0811, 0.4901, 0.6789], ["O", 0.6905, 0.145, 0.7506], ["O", 0.3231, 0.7827, 0.9054], ["Ga", 0.9673, 0.3656, 0.8856], ["Ga", 0.1971, 0.8507, 0.8904], ["Ga", 0.7169, 0.2873, 0.8349], ["Ga", 0.3291, 0.4996, 0.798], ["Ga", 0.3487, 0.4799, 0.6287], ["O", 0.6284, 0.6254, 0.8187], ["O", 0.5491, 0.1012, 0.7027], ["O", 0.8031, 0.6745, 0.767], ["O", 0.125, 0.4973, 0.905], ["Ga", 0.4199, 0.5666, 0.6925], ["O", 0.2734, 0.4522, 0.6651], ["Ga", 0.3577, 0.4061, 0.8534], ["B", 0.5771, 0.1484, 0.9493], ["Ga", 0.6703, 0.83, 0.6822], ["Ga", 0.3451, 0.3445, 0.947], ["O", 0.8665, 0.1907, 0.9595], ["Ga", 0.9928, 0.6757, 0.6363], ["N", 0.3511, 0.6636, 0.7113], ["Ga", 0.5218, 0.3221, 0.8028], ["Ga", 0.3697, 0.062, 0.8372], ["Ga", 0.945, 0.7128, 0.7044], ["Ga", 0.9454, 0.8541, 0.759], ["Ga", 0.4908, 0.8022, 0.6384], ["Ga", 0.0911, 0.5276, 0.7707], ["O", 0.9802, 0.0058, 0.6131], ["Ga", 0.4227, 0.1716, 0.9074], ["Ga", 0.1753, 0.0013, 0.9471], ["Ga", 0.0192, 0.6777, 0.943], ["Ga", 0.7648, 0.4995, 0.7533], ["O", 0.4032, 0.3186, 0.9158], ["Ga", 0.2117, 0.029, 0.6362], ["O", 0.6245, 0.9484, 0.6608], ["O", 0.4883, 0.5022, 0.9649], ["O", 0.3372, 0.6763, 0.9631], ["O", 0.8622, 0.6868, 0.9606], ["B", 0.0994, 0.2428, 0.8781], ["O", 0.0258, 0.1387, 0.804], ["O", 0.2867, 0.8851, 0.7212], ["B", 0.5581, 0.3696, 0.8749], ["Ga", 0.4054, 0.7068, 0.7479], ["O", 0.3743, 0.643, 0.6139], ["O", 0.1257, 0.1268, 0.655], ["O", 0.0172, 0.2085, 0.9031], ["Ga", 0.8093, 0.2605, 0.7761], ["Ga", 0.1841, 0.0559, 0.7292], ["O", 0.8493, 0.888, 0.6654], ["O", 0.8938, 0.4529, 0.7662], ["O", 0.3265, 0.1689, 0.6147], ["O", 0.5374, 0.8916, 0.7482], ["N", 0.6646, 0.8176, 0.9587], ["O", 0.0297, 0.7302, 0.9073], ["N", 0.0047, 0.0063, 0.9561], ["Ga", 0.9253, 0.9856, 0.6999], ["Ga", 0.8206, 0.8422, 0.6286], ["O", 0.3961, 0.0389, 0.7696], ["O", 0.6999, 0.7149, 0.7076], ["O", 0.0402, 0.2933, 0.8586], ["O", 0.6868, 0.3415, 0.6147], ["O", 0.3142, 0.1701, 0.9648], ["Ga", 0.6199, 0.6113, 0.781], ["O", 0.2317, 0.7139, 0.7604], ["O", 0.104, 0.4382, 0.7375], ["O", 0.8733, 0.2065, 0.6171], ["B", 0.6473, 0.5753, 0.7108], ["N", 0.1442, 0.8896, 0.761], ["O", 0.5607, 0.3343, 0.668], ["N", 0.3517, 0.3508, 0.814], ["N", 0.8298, 0.6798, 0.618], ["O", 0.3253, 0.5533, 0.858], ["Ga", 0.3388, 0.8812, 0.9387], ["O", 0.0546, 0.7483, 0.6732], ["Ga", 0.444, 0.1742, 0.6858], ["N", 0.1744, 0.3409, 0.9584], ["O", 0.4976, 0.0191, 0.9629], ["Ga", 0.3093, 0.6158, 0.8905], ["Ga", 0.0149, 0.3078, 0.8196], ["Ga", 0.2134, 0.1939, 0.7948], ["B", 0.1329, 0.4141, 0.6692], ["Ga", 0.4971, 0.6624, 0.9481], ["N", 0.4567, 0.614, 0.7727], ["O", 0.6673, 0.2741, 0.9643], ["N", 0.1017, 0.1694, 0.7052], ["N", 0.5753, 0.4106, 0.7677], ["O", 0.2906, 0.0267, 0.6703], ["N", 0.7664, 0.0003, 0.7075], ["N", 0.1759, 0.8361, 0.9619], ["O", 0.6987, 0.4559, 0.823], ["Ga", 0.4888, 0.0279, 0.7391], ["Ga", 0.185, 0.5101, 0.9426], ["O", 0.5298, 0.6761, 0.6626], ["N", 0.9948, 0.8911, 0.7198], ["N", 0.8315, 0.2515, 0.8128], ["Ga", 0.8343, 0.834, 0.9511], ["N", 0.5487, 0.4704, 0.8588], ["Ga", 0.7328, 0.4027, 0.6848], ["Ga", 0.6951, 0.0938, 0.685], ["Ga", 0.1602, 0.5797, 0.7113], ["N", 0.5012, 0.4779, 0.7123], ["N", 0.8577, 0.9595, 0.7694], ["O", 0.0675, 0.6745, 0.7265], ["N", 0.5324, 0.1778, 0.8203], ["O", 0.4215, 0.9109, 0.6118], ["B", 0.2999, 0.8479, 0.6284], ["B", 0.2629, 0.9856, 0.7781], ["Ga", 0.8521, 0.3484, 0.9495], ["O", 0.2186, 0.2472, 0.873], ["O", 0.9496, 0.205, 0.7638], ["B", 0.1828, 0.7937, 0.7424], ["O", 0.5081, 0.4797, 0.6164], ["O", 0.3742, 0.1733, 0.7205], ["O", 0.6633, 0.8405, 0.6148], ["N", 0.0174, 0.5153, 0.9603], ["B", 0.9416, 0.0942, 0.7802], ["O", 0.8505, 0.3979, 0.9148], ["B", 0.1037, 0.1917, 0.6766], ["Ga", 0.6722, 0.4895, 0.6312], ["Ga", 0.8409, 0.3492, 0.634], ["O", 0.3735, 0.5629, 0.9213], ["B", 0.6343, 0.527, 0.8345], ["N", 0.2307, 0.2274, 0.7557], ["B", 0.7597, 0.3769, 0.8927], ["Ga", 0.4258, 0.3431, 0.7407], ["N", 0.7652, 0.5365, 0.7136], ["N", 0.8019, 0.3332, 0.8694], ["Ga", 0.0179, 0.1797, 0.9416], ["N", 0.2791, 0.997, 0.9171], ["O", 0.0407, 0.2696, 0.6651], ["O", 0.5717, 0.1536, 0.9224], ["O", 0.4702, 0.2251, 0.8716]]}, "structure_after_r2scan": {"lattice_angstrom": [[9.567, 5.524, 0.0], [-9.567, 5.524, 0.0], [0.0, 0.0, 48.601]], "sites_fractional": [["Ga", 0.0002, 0.5035, 0.5791], ["Ga", 0.164, 0.838, 0.5792], ["Ga", 0.9973, 0.0004, 0.5746], ["Ga", 0.1676, 0.3353, 0.5746], ["Ga", 0.3363, 0.6657, 0.5778], ["Ga", 0.331, 0.167, 0.5778], ["Ga", 0.5022, 0.4985, 0.5773], ["Ga", 0.6618, 0.8328, 0.5769], ["Ga", 0.4852, 0.9886, 0.5773], ["Ga", 0.6654, 0.3306, 0.5767], ["Ga", 0.8303, 0.6667, 0.579], ["Ga", 0.8324, 0.1682, 0.5781], ["N", 0.1683, 0.6694, 0.566], ["N", 0.3279, 0.0001, 0.5635], ["N", 0.1646, 0.1669, 0.563], ["N", 0.3364, 0.4995, 0.5635], ["N", 0.4976, 0.8311, 0.5632], ["N", 0.4999, 0.332, 0.5641], ["N", 0.6651, 0.6662, 0.5642], ["N", 0.8297, 0.002, 0.5637], ["N", 0.6602, 0.1589, 0.5658], ["N", 0.8331, 0.5012, 0.5645], ["N", 0.9967, 0.8318, 0.5642], ["N", 0.9986, 0.3367, 0.5642], ["Ga", 0.1669, 0.6672, 0.5251], ["Ga", 0.3322, 0.9998, 0.524], ["Ga", 0.167, 0.1666, 0.5234], ["Ga", 0.3346, 0.5007, 0.5237], ["Ga", 0.4998, 0.833, 0.5237], ["Ga", 0.4998, 0.3331, 0.5241], ["Ga", 0.6668, 0.6665, 0.5242], ["Ga", 0.8324, 0.0005, 0.5238], ["Ga", 0.6655, 0.165, 0.5246], ["Ga", 0.8339, 0.501, 0.5244], ["Ga", 0.9997, 0.8323, 0.5241], ["Ga", 0.9994, 0.3343, 0.5241], ["N", 0.0, 0.5, 0.5107], ["N", 0.1667, 0.8333, 0.5107], ["N", 0.0, 0.0, 0.5107], ["N", 0.1667, 0.3333, 0.5107], ["N", 0.3333, 0.6667, 0.5107], ["N", 0.3333, 0.1667, 0.5107], ["N", 0.5, 0.5, 0.5107], ["N", 0.6667, 0.8333, 0.5107], ["N", 0.5, 0.0, 0.5107], ["N", 0.6667, 0.3333, 0.5107], ["N", 0.8333, 0.6667, 0.5107], ["N", 0.8333, 0.1667, 0.5107], ["Ga", 0.0, 0.5, 0.4704], ["Ga", 0.1667, 0.8333, 0.4704], ["Ga", 0.0, 0.0, 0.4704], ["Ga", 0.1667, 0.3333, 0.4704], ["Ga", 0.3333, 0.6667, 0.4704], ["Ga", 0.3333, 0.1667, 0.4704], ["Ga", 0.5, 0.5, 0.4704], ["Ga", 0.6667, 0.8333, 0.4704], ["Ga", 0.5, 0.0, 0.4704], ["Ga", 0.6667, 0.3333, 0.4704], ["Ga", 0.8333, 0.6667, 0.4704], ["Ga", 0.8333, 0.1667, 0.4704], ["N", 0.1667, 0.6667, 0.4573], ["N", 0.3333, 1.0, 0.4573], ["N", 0.1667, 0.1667, 0.4573], ["N", 0.3333, 0.5, 0.4573], ["N", 0.5, 0.8333, 0.4573], ["N", 0.5, 0.3333, 0.4573], ["N", 0.6667, 0.6667, 0.4573], ["N", 0.8333, 1.0, 0.4573], ["N", 0.6667, 0.1667, 0.4573], ["N", 0.8333, 0.5, 0.4573], ["N", 0.0, 0.8333, 0.4573], ["N", 1.0, 0.3333, 0.4573], ["Ga", 0.1667, 0.6667, 0.417], ["Ga", 0.3333, 1.0, 0.417], ["Ga", 0.1667, 0.1667, 0.417], ["Ga", 0.3333, 0.5, 0.417], ["Ga", 0.5, 0.8333, 0.417], ["Ga", 0.5, 0.3333, 0.417], ["Ga", 0.6667, 0.6667, 0.417], ["Ga", 0.8333, 1.0, 0.417], ["Ga", 0.6667, 0.1667, 0.417], ["Ga", 0.8333, 0.5, 0.417], ["Ga", 0.0, 0.8333, 0.417], ["Ga", 1.0, 0.3333, 0.417], ["N", 0.0, 0.5, 0.4038], ["N", 0.1667, 0.8333, 0.4038], ["N", 0.0, 0.0, 0.4038], ["N", 0.1667, 0.3333, 0.4038], ["N", 0.3333, 0.6667, 0.4038], ["N", 0.3333, 0.1667, 0.4038], ["N", 0.5, 0.5, 0.4038], ["N", 0.6667, 0.8333, 0.4038], ["N", 0.5, 0.0, 0.4038], ["N", 0.6667, 0.3333, 0.4038], ["N", 0.8333, 0.6667, 0.4038], ["N", 0.8333, 0.1667, 0.4038], ["Ga", 0.0, 0.5, 0.3635], ["Ga", 0.1667, 0.8333, 0.3635], ["Ga", 0.0, 0.0, 0.3635], ["Ga", 0.1667, 0.3333, 0.3635], ["Ga", 0.3333, 0.6667, 0.3635], ["Ga", 0.3333, 0.1667, 0.3635], ["Ga", 0.5, 0.5, 0.3635], ["Ga", 0.6667, 0.8333, 0.3635], ["Ga", 0.5, 0.0, 0.3635], ["Ga", 0.6667, 0.3333, 0.3635], ["Ga", 0.8333, 0.6667, 0.3635], ["Ga", 0.8333, 0.1667, 0.3635], ["N", 0.1667, 0.6667, 0.3504], ["N", 0.3333, 1.0, 0.3504], ["N", 0.1667, 0.1667, 0.3504], ["N", 0.3333, 0.5, 0.3504], ["N", 0.5, 0.8333, 0.3504], ["N", 0.5, 0.3333, 0.3504], ["N", 0.6667, 0.6667, 0.3504], ["N", 0.8333, 1.0, 0.3504], ["N", 0.6667, 0.1667, 0.3504], ["N", 0.8333, 0.5, 0.3504], ["N", 0.0, 0.8333, 0.3504], ["N", 1.0, 0.3333, 0.3504], ["H", 0.3333, 1.0, 0.3294], ["H", 0.1667, 0.1667, 0.3294], ["H", 0.3333, 0.5, 0.3294], ["H", 0.5, 0.8333, 0.3294], ["H", 0.6667, 0.6667, 0.3294], ["H", 0.6667, 0.1667, 0.3294], ["H", 0.8333, 0.5, 0.3294], ["H", 0.0, 0.8333, 0.3294], ["H", 1.0, 0.3333, 0.3294], ["Ga", 0.008, 0.5064, 0.9994], ["Ga", 0.1708, 0.8339, 0.9997], ["Ga", 0.0039, 0.0033, 0.9986], ["Ga", 0.1682, 0.3365, 0.9984], ["Ga", 0.3326, 0.6677, 0.0013], ["Ga", 0.3316, 0.1664, 0.0019], ["Ga", 0.5022, 0.5022, 0.002], ["Ga", 0.6663, 0.8328, 0.9978], ["Ga", 0.5006, 0.0008, 0.0012], ["Ga", 0.6651, 0.3268, 0.0018], ["Ga", 0.8366, 0.6668, 0.9996], ["Ga", 0.8387, 0.1683, 0.999], ["N", 0.1687, 0.6693, 0.0144], ["N", 0.3355, 0.0016, 0.014], ["N", 0.1644, 0.1688, 0.0134], ["N", 0.3328, 0.5003, 0.0139], ["N", 0.5027, 0.8348, 0.0128], ["N", 0.5019, 0.333, 0.0134], ["N", 0.6713, 0.6689, 0.0132], ["N", 0.8347, 0.9999, 0.0116], ["N", 0.6709, 0.1631, 0.0138], ["N", 0.8335, 0.4982, 0.0121], ["N", 0.0026, 0.8362, 0.0127], ["N", 0.0021, 0.3359, 0.0128], ["Ga", 0.1668, 0.667, 0.0539], ["Ga", 0.3332, 0.9996, 0.0538], ["Ga", 0.1653, 0.167, 0.0534], ["Ga", 0.3321, 0.4994, 0.0536], ["Ga", 0.5008, 0.8334, 0.0532], ["Ga", 0.5002, 0.3333, 0.0538], ["Ga", 0.668, 0.6677, 0.0533], ["Ga", 0.8336, 0.9999, 0.0526], ["Ga", 0.6677, 0.1656, 0.0538], ["Ga", 0.834, 0.5004, 0.0531], ["Ga", 0.0006, 0.8343, 0.053], ["Ga", 0.0007, 0.3338, 0.0529], ["N", 0.0, 0.5, 0.0666], ["N", 0.1667, 0.8333, 0.0666], ["N", 0.0, 0.0, 0.0666], ["N", 0.1667, 0.3333, 0.0666], ["N", 0.3333, 0.6667, 0.0666], ["N", 0.3333, 0.1667, 0.0666], ["N", 0.5, 0.5, 0.0666], ["N", 0.6667, 0.8333, 0.0666], ["N", 0.5, 0.0, 0.0666], ["N", 0.6667, 0.3333, 0.0666], ["N", 0.8333, 0.6667, 0.0666], ["N", 0.8333, 0.1667, 0.0666], ["Ga", 0.0, 0.5, 0.1069], ["Ga", 0.1667, 0.8333, 0.1069], ["Ga", 0.0, 0.0, 0.1069], ["Ga", 0.1667, 0.3333, 0.1069], ["Ga", 0.3333, 0.6667, 0.1069], ["Ga", 0.3333, 0.1667, 0.1069], ["Ga", 0.5, 0.5, 0.1069], ["Ga", 0.6667, 0.8333, 0.1069], ["Ga", 0.5, 0.0, 0.1069], ["Ga", 0.6667, 0.3333, 0.1069], ["Ga", 0.8333, 0.6667, 0.1069], ["Ga", 0.8333, 0.1667, 0.1069], ["N", 0.1667, 0.6667, 0.12], ["N", 0.3333, 1.0, 0.12], ["N", 0.1667, 0.1667, 0.12], ["N", 0.3333, 0.5, 0.12], ["N", 0.5, 0.8333, 0.12], ["N", 0.5, 0.3333, 0.12], ["N", 0.6667, 0.6667, 0.12], ["N", 0.8333, 1.0, 0.12], ["N", 0.6667, 0.1667, 0.12], ["N", 0.8333, 0.5, 0.12], ["N", 0.0, 0.8333, 0.12], ["N", 1.0, 0.3333, 0.12], ["Ga", 0.1667, 0.6667, 0.1603], ["Ga", 0.3333, 1.0, 0.1603], ["Ga", 0.1667, 0.1667, 0.1603], ["Ga", 0.3333, 0.5, 0.1603], ["Ga", 0.5, 0.8333, 0.1603], ["Ga", 0.5, 0.3333, 0.1603], ["Ga", 0.6667, 0.6667, 0.1603], ["Ga", 0.8333, 1.0, 0.1603], ["Ga", 0.6667, 0.1667, 0.1603], ["Ga", 0.8333, 0.5, 0.1603], ["Ga", 0.0, 0.8333, 0.1603], ["Ga", 1.0, 0.3333, 0.1603], ["N", 0.0, 0.5, 0.1735], ["N", 0.1667, 0.8333, 0.1735], ["N", 0.0, 0.0, 0.1735], ["N", 0.1667, 0.3333, 0.1735], ["N", 0.3333, 0.6667, 0.1735], ["N", 0.3333, 0.1667, 0.1735], ["N", 0.5, 0.5, 0.1735], ["N", 0.6667, 0.8333, 0.1735], ["N", 0.5, 0.0, 0.1735], ["N", 0.6667, 0.3333, 0.1735], ["N", 0.8333, 0.6667, 0.1735], ["N", 0.8333, 0.1667, 0.1735], ["Ga", 0.0, 0.5, 0.2138], ["Ga", 0.1667, 0.8333, 0.2138], ["Ga", 0.0, 0.0, 0.2138], ["Ga", 0.1667, 0.3333, 0.2138], ["Ga", 0.3333, 0.6667, 0.2138], ["Ga", 0.3333, 0.1667, 0.2138], ["Ga", 0.5, 0.5, 0.2138], ["Ga", 0.6667, 0.8333, 0.2138], ["Ga", 0.5, 0.0, 0.2138], ["Ga", 0.6667, 0.3333, 0.2138], ["Ga", 0.8333, 0.6667, 0.2138], ["Ga", 0.8333, 0.1667, 0.2138], ["N", 0.1667, 0.6667, 0.2269], ["N", 0.3333, 1.0, 0.2269], ["N", 0.1667, 0.1667, 0.2269], ["N", 0.3333, 0.5, 0.2269], ["N", 0.5, 0.8333, 0.2269], ["N", 0.5, 0.3333, 0.2269], ["N", 0.6667, 0.6667, 0.2269], ["N", 0.8333, 1.0, 0.2269], ["N", 0.6667, 0.1667, 0.2269], ["N", 0.8333, 0.5, 0.2269], ["N", 0.0, 0.8333, 0.2269], ["N", 1.0, 0.3333, 0.2269], ["H", 0.3333, 1.0, 0.2479], ["H", 0.1667, 0.1667, 0.2479], ["H", 0.3333, 0.5, 0.2479], ["H", 0.5, 0.8333, 0.2479], ["H", 0.6667, 0.6667, 0.2479], ["H", 0.6667, 0.1667, 0.2479], ["H", 0.8333, 0.5, 0.2479], ["H", 0.0, 0.8333, 0.2479], ["H", 1.0, 0.3333, 0.2479], ["O", 0.2388, 0.9074, 0.8546], ["O", 0.2252, 0.0373, 0.8024], ["N", 0.1584, 0.8452, 0.6194], ["Ga", 0.239, 0.8457, 0.6827], ["Ga", 0.0224, 0.183, 0.6281], ["O", 0.6718, 0.4367, 0.8962], ["Ga", 0.7157, 0.9851, 0.7468], ["N", 0.3068, 0.7919, 0.6533], ["O", 0.7748, 0.2618, 0.6707], ["Ga", 0.0905, 0.2734, 0.7389], ["O", 0.1781, 0.3389, 0.6129], ["O", 0.9888, 0.512, 0.6177], ["O", 0.821, 0.5037, 0.6554], ["N", 0.1345, 0.4601, 0.8012], ["O", 0.0717, 0.492, 0.6787], ["O", 0.6782, 0.1416, 0.7505], ["O", 0.3182, 0.7844, 0.9046], ["Ga", 0.9616, 0.3664, 0.8847], ["Ga", 0.1913, 0.8522, 0.8894], ["Ga", 0.7015, 0.2822, 0.8358], ["Ga", 0.3175, 0.5005, 0.7999], ["Ga", 0.3444, 0.4795, 0.63], ["O", 0.6175, 0.626, 0.8182], ["O", 0.5381, 0.1023, 0.7028], ["O", 0.7844, 0.6708, 0.7646], ["O", 0.1222, 0.4951, 0.9045], ["Ga", 0.4095, 0.5688, 0.6938], ["O", 0.2652, 0.4533, 0.6657], ["Ga", 0.3541, 0.4062, 0.8543], ["B", 0.5753, 0.1511, 0.9487], ["Ga", 0.6685, 0.8261, 0.6805], ["Ga", 0.3427, 0.3435, 0.9471], ["O", 0.8646, 0.1922, 0.9596], ["Ga", 0.9845, 0.6722, 0.6368], ["N", 0.335, 0.6605, 0.7119], ["Ga", 0.5089, 0.3213, 0.804], ["Ga", 0.3522, 0.0469, 0.8329], ["Ga", 0.9224, 0.7127, 0.704], ["Ga", 0.9326, 0.8513, 0.7593], ["Ga", 0.4749, 0.7983, 0.6399], ["Ga", 0.076, 0.5244, 0.7717], ["O", 0.9815, 0.0065, 0.6129], ["Ga", 0.4227, 0.1775, 0.9056], ["Ga", 0.1741, 0.0032, 0.9463], ["Ga", 0.0191, 0.6783, 0.9426], ["Ga", 0.7498, 0.4914, 0.754], ["O", 0.4071, 0.3246, 0.9162], ["Ga", 0.2021, 0.029, 0.6363], ["O", 0.6157, 0.945, 0.6599], ["O", 0.4859, 0.5028, 0.9647], ["O", 0.3352, 0.6723, 0.9632], ["O", 0.8622, 0.6872, 0.9606], ["B", 0.0933, 0.2413, 0.8789], ["O", 0.0154, 0.1371, 0.804], ["O", 0.2753, 0.8848, 0.7212], ["B", 0.5652, 0.3926, 0.8767], ["Ga", 0.3862, 0.7022, 0.7489], ["O", 0.369, 0.6412, 0.6143], ["O", 0.1249, 0.1344, 0.6553], ["O", 0.0104, 0.2042, 0.9037], ["Ga", 0.7948, 0.2545, 0.7769], ["Ga", 0.1725, 0.0583, 0.7296], ["O", 0.8504, 0.9105, 0.6641], ["O", 0.8794, 0.4484, 0.7677], ["O", 0.3229, 0.1655, 0.6145], ["O", 0.5209, 0.8866, 0.7487], ["N", 0.6636, 0.8166, 0.9582], ["O", 0.0263, 0.7331, 0.9074], ["N", 0.0021, 0.0057, 0.956], ["Ga", 0.9162, 0.9914, 0.7006], ["Ga", 0.8189, 0.8415, 0.6288], ["O", 0.382, 0.041, 0.7687], ["O", 0.7217, 0.6947, 0.697], ["O", 0.0311, 0.2864, 0.8591], ["O", 0.6819, 0.3381, 0.6146], ["O", 0.3124, 0.1696, 0.9645], ["Ga", 0.6038, 0.6049, 0.7807], ["O", 0.2146, 0.7102, 0.7604], ["O", 0.0869, 0.4367, 0.738], ["O", 0.8704, 0.2065, 0.6165], ["B", 0.6458, 0.5624, 0.7084], ["N", 0.1302, 0.8872, 0.7607], ["O", 0.5587, 0.3375, 0.6673], ["N", 0.3425, 0.3495, 0.8151], ["N", 0.8222, 0.6744, 0.6188], ["O", 0.3145, 0.5519, 0.8568], ["Ga", 0.3386, 0.8894, 0.9369], ["O", 0.0391, 0.7519, 0.6729], ["Ga", 0.4352, 0.1767, 0.6854], ["N", 0.1726, 0.3405, 0.9582], ["O", 0.4962, 0.021, 0.9622], ["Ga", 0.3042, 0.6161, 0.8896], ["Ga", 0.0005, 0.302, 0.82], ["Ga", 0.2035, 0.1962, 0.7951], ["B", 0.1245, 0.4164, 0.6693], ["Ga", 0.4946, 0.6626, 0.9475], ["N", 0.4384, 0.6051, 0.7726], ["O", 0.6658, 0.2764, 0.9639], ["N", 0.0879, 0.1735, 0.7053], ["N", 0.5616, 0.4068, 0.7685], ["O", 0.2846, 0.0275, 0.6698], ["N", 0.7446, 0.9826, 0.708], ["N", 0.1767, 0.8391, 0.9611], ["O", 0.68, 0.4513, 0.8243], ["Ga", 0.4757, 0.0242, 0.7392], ["Ga", 0.1844, 0.5097, 0.9419], ["O", 0.5172, 0.6736, 0.6629], ["N", 0.984, 0.8947, 0.72], ["N", 0.815, 0.2419, 0.8137], ["Ga", 0.8328, 0.8325, 0.9501], ["N", 0.5479, 0.4904, 0.8609], ["Ga", 0.7306, 0.3918, 0.6856], ["Ga", 0.678, 0.0823, 0.6857], ["Ga", 0.1437, 0.5782, 0.7121], ["N", 0.4997, 0.4894, 0.7133], ["N", 0.8456, 0.9573, 0.7696], ["O", 0.0531, 0.6768, 0.7257], ["N", 0.5199, 0.1715, 0.8196], ["O", 0.4113, 0.9046, 0.6116], ["B", 0.2893, 0.8473, 0.6287], ["B", 0.2483, 0.9841, 0.7772], ["Ga", 0.8512, 0.3505, 0.9491], ["O", 0.2155, 0.2504, 0.8747], ["O", 0.9363, 0.2025, 0.7641], ["B", 0.1671, 0.7917, 0.7421], ["O", 0.5019, 0.4767, 0.6169], ["O", 0.3604, 0.1808, 0.719], ["O", 0.6619, 0.8377, 0.6145], ["N", 0.0172, 0.5161, 0.96], ["B", 0.9297, 0.092, 0.7805], ["O", 0.8517, 0.4031, 0.9148], ["B", 0.0956, 0.1956, 0.6767], ["Ga", 0.6595, 0.4765, 0.6336], ["Ga", 0.8363, 0.3472, 0.6345], ["O", 0.3723, 0.567, 0.9203], ["B", 0.6238, 0.532, 0.8352], ["N", 0.2187, 0.2264, 0.7559], ["B", 0.7622, 0.3902, 0.8928], ["Ga", 0.4156, 0.3464, 0.7411], ["N", 0.7537, 0.5161, 0.7145], ["N", 0.7986, 0.3425, 0.8692], ["Ga", 0.0148, 0.1791, 0.9416], ["N", 0.2768, 0.0024, 0.9156], ["O", 0.0326, 0.2723, 0.6645], ["O", 0.5689, 0.1559, 0.9219], ["O", 0.485, 0.2494, 0.872]]}, "definitions": "The barrier for holes is the channel's valence edge less the insulator's, and that for electrons is the insulator's conduction edge less the channel's. By our own rule, the glass's valence edge passes over one filled level for every 20 anions, which in oxides usually puts it 0.2 to 0.7 eV under the highest, and with nitrogen can put it further. Its conduction edge passes over up to as many empty levels that are spread over fewer than ten atoms.", "run_times": ["r²SCAN and HSE06 on the channel's crystal (4 atoms): 11 s on 16 vCPUs (Intel Xeon).", "melt, quench and vibrations of the glass with PET-MAD, 6 runs (129 atoms): 1,015 to 3,380 s each on 4 vCPUs (AMD EPYC, Intel Xeon).", "r²SCAN relaxation of the glass in the DFT code, 6 runs (129 atoms): 356 to 575 s each on 16 vCPUs (Intel Xeon).", "levels of the glass in the DFT code, once with HSE06 and twice with dielectric-dependent PBE0, 6 runs (129 atoms): 550 to 1,030 s each on 16 vCPUs (Intel Xeon).", "melt and quench of the insulator on the channel with PET-MAD, 10 runs (314 atoms): 778 to 2,896 s each on 16 vCPUs (AMD EPYC, Intel Xeon).", "r²SCAN relaxation of the stack in the DFT code, 10 runs (404 atoms): 396 to 1,041 s each on 16 vCPUs (Intel Xeon)."]}